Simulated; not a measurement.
{"formula": "Ti5V(PO4)6", "space_group": "P1", "property": "electric field gradients and quadrupole couplings", "method": {"name": "r²SCAN+U (U = 1.4 eV on Ti and 1 eV on V)", "program": "dft", "known_error": "In our tests on 74 crystals, none a known magnet or with a U, 83 quadrupole couplings lay typically 10% from the measured ones, but small ones can be far off, and in four salts with nearly degenerate d orbitals Fe's Mössbauer splittings were mostly 1.6 to 3 times too large."}, "notes": ["The gradients are for atoms at rest. Vzz is the tensor's principal value of largest size. A coupling is the size of eQVzz/h, for the isotope's tabulated quadrupole moment Q (Stone, IAEA, INDC(NDS)-0833, 2021). A site's number counts its element's sites in the structure's order.", "The gradients are those of the magnetic state, whose order, uneven filling of the orbitals or slight distortion can give a site a gradient or an asymmetry that the structure's symmetry forbids. Where it makes a site's atoms differ, the largest is given. An NQR line leaves out the hyperfine field of that order, which would split it.", "The remaining notes are on the crystal's structure and ground state.", "In our tests on oxides, the gap in r²SCAN with a U missed measured ones by 0.5 eV on average, and was about as often too wide as too narrow.", "r²SCAN+U can choose the wrong magnetic order, or give one to a crystal that really has none.", "With a U, an order of the d orbitals can distort a crystal far more than it really does."], "caution": "Some of these results are doubtful; see the notes after them.", "values": {"sites": {"Ti1": {"Vzz_1e21_V_per_m2": -10.3, "asymmetry": 0.89, "isotope": "49Ti", "quadrupole_coupling_size_MHz": 61.4, "highest_NQR_line_MHz": 12.0}, "Ti2": {"Vzz_1e21_V_per_m2": -8.07, "asymmetry": 0.04, "isotope": "49Ti", "quadrupole_coupling_size_MHz": 48.2, "highest_NQR_line_MHz": 10.3}, "Ti3": {"Vzz_1e21_V_per_m2": -6.18, "asymmetry": 0.07, "isotope": "49Ti", "quadrupole_coupling_size_MHz": 36.9, "highest_NQR_line_MHz": 7.91}, "Ti4": {"Vzz_1e21_V_per_m2": 5.7, "asymmetry": 0.4, "isotope": "49Ti", "quadrupole_coupling_size_MHz": 34.0, "highest_NQR_line_MHz": 7.18}, "Ti5": {"Vzz_1e21_V_per_m2": -5.62, "asymmetry": 0.07, "isotope": "49Ti", "quadrupole_coupling_size_MHz": 33.6, "highest_NQR_line_MHz": 7.19}, "V": {"Vzz_1e21_V_per_m2": -6.59, "asymmetry": 0.99, "isotope": "51V", "quadrupole_coupling_size_MHz": 8.29, "highest_NQR_line_MHz": 1.59}, "P1": {"Vzz_1e21_V_per_m2": 2.23, "asymmetry": 0.73}, "P2": {"Vzz_1e21_V_per_m2": 1.97, "asymmetry": 0.35}, "P3": {"Vzz_1e21_V_per_m2": 2.22, "asymmetry": 0.35}, "P4": {"Vzz_1e21_V_per_m2": 2.2, "asymmetry": 0.44}, "P5": {"Vzz_1e21_V_per_m2": 1.99, "asymmetry": 0.29}, "P6": {"Vzz_1e21_V_per_m2": 2.12, "asymmetry": 0.43}, "O1": {"Vzz_1e21_V_per_m2": 9.73, "asymmetry": 0.41, "isotope": "17O", "quadrupole_coupling_size_MHz": 6.02, "highest_NQR_line_MHz": 1.75}, "O2": {"Vzz_1e21_V_per_m2": 9.56, "asymmetry": 0.58, "isotope": "17O", "quadrupole_coupling_size_MHz": 5.92, "highest_NQR_line_MHz": 1.68}, "O3": {"Vzz_1e21_V_per_m2": 9.47, "asymmetry": 0.04, "isotope": "17O", "quadrupole_coupling_size_MHz": 5.86, "highest_NQR_line_MHz": 1.76}, "O4": {"Vzz_1e21_V_per_m2": 9.49, "asymmetry": 0.07, "isotope": "17O", "quadrupole_coupling_size_MHz": 5.88, "highest_NQR_line_MHz": 1.76}, "O5": {"Vzz_1e21_V_per_m2": 9.66, "asymmetry": 0.45, "isotope": "17O", "quadrupole_coupling_size_MHz": 5.98, "highest_NQR_line_MHz": 1.73}, "O6": {"Vzz_1e21_V_per_m2": 9.66, "asymmetry": 0.43, "isotope": "17O", "quadrupole_coupling_size_MHz": 5.98, "highest_NQR_line_MHz": 1.74}, "O7": {"Vzz_1e21_V_per_m2": 9.53, "asymmetry": 0.05, "isotope": "17O", "quadrupole_coupling_size_MHz": 5.9, "highest_NQR_line_MHz": 1.77}, "O8": {"Vzz_1e21_V_per_m2": 9.54, "asymmetry": 0.06, "isotope": "17O", "quadrupole_coupling_size_MHz": 5.9, "highest_NQR_line_MHz": 1.77}, "O9": {"Vzz_1e21_V_per_m2": 9.87, "asymmetry": 0.49, "isotope": "17O", "quadrupole_coupling_size_MHz": 6.11, "highest_NQR_line_MHz": 1.76}, "O10": {"Vzz_1e21_V_per_m2": 9.79, "asymmetry": 0.44, "isotope": "17O", "quadrupole_coupling_size_MHz": 6.06, "highest_NQR_line_MHz": 1.76}, "O11": {"Vzz_1e21_V_per_m2": 9.53, "asymmetry": 0.04, "isotope": "17O", "quadrupole_coupling_size_MHz": 5.9, "highest_NQR_line_MHz": 1.77}, "O12": {"Vzz_1e21_V_per_m2": 9.55, "asymmetry": 0.05, "isotope": "17O", "quadrupole_coupling_size_MHz": 5.91, "highest_NQR_line_MHz": 1.77}, "O13": {"Vzz_1e21_V_per_m2": 9.83, "asymmetry": 0.42, "isotope": "17O", "quadrupole_coupling_size_MHz": 6.08, "highest_NQR_line_MHz": 1.77}, "O14": {"Vzz_1e21_V_per_m2": 9.81, "asymmetry": 0.5, "isotope": "17O", "quadrupole_coupling_size_MHz": 6.08, "highest_NQR_line_MHz": 1.74}, "O15": {"Vzz_1e21_V_per_m2": 9.91, "asymmetry": 0.13, "isotope": "17O", "quadrupole_coupling_size_MHz": 6.14, "highest_NQR_line_MHz": 1.83}, "O16": {"Vzz_1e21_V_per_m2": 9.48, "asymmetry": 0.05, "isotope": "17O", "quadrupole_coupling_size_MHz": 5.87, "highest_NQR_line_MHz": 1.76}, "O17": {"Vzz_1e21_V_per_m2": 9.68, "asymmetry": 0.57, "isotope": "17O", "quadrupole_coupling_size_MHz": 5.99, "highest_NQR_line_MHz": 1.7}, "O18": {"Vzz_1e21_V_per_m2": 9.75, "asymmetry": 0.42, "isotope": "17O", "quadrupole_coupling_size_MHz": 6.03, "highest_NQR_line_MHz": 1.75}, "O19": {"Vzz_1e21_V_per_m2": 10.1, "asymmetry": 0.13, "isotope": "17O", "quadrupole_coupling_size_MHz": 6.22, "highest_NQR_line_MHz": 1.86}, "O20": {"Vzz_1e21_V_per_m2": 9.39, "asymmetry": 0.04, "isotope": "17O", "quadrupole_coupling_size_MHz": 5.81, "highest_NQR_line_MHz": 1.74}, "O21": {"Vzz_1e21_V_per_m2": 9.76, "asymmetry": 0.44, "isotope": "17O", "quadrupole_coupling_size_MHz": 6.04, "highest_NQR_line_MHz": 1.75}, "O22": {"Vzz_1e21_V_per_m2": 9.54, "asymmetry": 0.53, "isotope": "17O", "quadrupole_coupling_size_MHz": 5.9, "highest_NQR_line_MHz": 1.69}, "O23": {"Vzz_1e21_V_per_m2": 9.58, "asymmetry": 0.09, "isotope": "17O", "quadrupole_coupling_size_MHz": 5.93, "highest_NQR_line_MHz": 1.78}, "O24": {"Vzz_1e21_V_per_m2": 10.2, "asymmetry": 0.14, "isotope": "17O", "quadrupole_coupling_size_MHz": 6.33, "highest_NQR_line_MHz": 1.89}}}, "structure": {"cell": {"a": 8.364, "b": 8.408, "c": 8.456, "alpha": 61.93, "beta": 62.29, "gamma": 62.3}, "sites": [["Ti", "1a", 0, 0, 0], ["Ti", "1a", 0.1412, 0.1419, 0.1413], ["Ti", "1a", 0.3562, 0.3578, 0.3539], ["Ti", "1a", 0.4977, 0.4999, 0.4968], ["Ti", "1a", 0.6401, 0.6393, 0.6393], ["V", "1a", 0.8548, 0.8587, 0.8562], ["P", "1a", 0.0398, 0.748, 0.4559], ["P", "1a", 0.2455, 0.5468, 0.9532], ["P", "1a", 0.4558, 0.0401, 0.7458], ["P", "1a", 0.5462, 0.9564, 0.2457], ["P", "1a", 0.7476, 0.457, 0.0392], ["P", "1a", 0.9547, 0.2456, 0.5439], ["O", "1a", 0.0511, 0.9051, 0.2573], ["O", "1a", 0.0914, 0.747, 0.9391], ["O", "1a", 0.1087, 0.3189, 0.5039], ["O", "1a", 0.1722, 0.3938, 0.9922], ["O", "1a", 0.2415, 0.5964, 0.4353], ["O", "1a", 0.255, 0.0513, 0.9006], ["O", "1a", 0.3171, 0.5043, 0.1081], ["O", "1a", 0.395, 0.9953, 0.1704], ["O", "1a", 0.3994, 0.5634, 0.7562], ["O", "1a", 0.4383, 0.24, 0.594], ["O", "1a", 0.4973, 0.8875, 0.6727], ["O", "1a", 0.5021, 0.1098, 0.3191], ["O", "1a", 0.5619, 0.7567, 0.3986], ["O", "1a", 0.5947, 0.4383, 0.2368], ["O", "1a", 0.6081, 0.9997, 0.8206], ["O", "1a", 0.6754, 0.497, 0.8857], ["O", "1a", 0.7477, 0.9454, 0.0932], ["O", "1a", 0.7543, 0.3984, 0.5613], ["O", "1a", 0.8175, 0.6124, 0.0005], ["O", "1a", 0.8883, 0.6724, 0.4932], ["O", "1a", 0.9026, 0.2571, 0.0541], ["O", "1a", 0.9426, 0.0896, 0.7427], ["O", "1a", 0.995, 0.1744, 0.3911], ["O", "1a", 0.9982, 0.8166, 0.6099]], "relaxed_in": "r²SCAN+U (U = 1.4 eV on Ti and 1 eV on V)", "starting_structure": "a calculated one from the Alexandria database"}, "ground_state": {"method": "r²SCAN+U", "program": "dft", "energy_above_hull_meV_per_atom": 51, "magnetic_order": "antiferromagnetic", "kind_of_order_is_decided_in_this_method": false}, "notes_on_the_results": {"notes": ["By Löwdin's projections, V's d orbitals hold 3.17 electrons, and dxy + dx²−y² − (dxz + dyz)/2 − dz² is −0.54, with z along the axis of Vzz. These counts move charge from anions to cations, so they compare only between sites with like neighbours, and to about 0.03 electron. A positive imbalance makes Vzz more positive, but uneven p orbitals, which aren't counted, often outweigh it.", "Where the asymmetry is near 1, Vzz's sign and axis say little.", "The remaining notes are on the crystal's structure and ground state.", "The crystal's structure is within 0.1 Å of space group R3.", "The crystal's relaxation began in space group R3 with 36 atoms in the primitive cell, and didn't keep that symmetry.", "The magnetic order is undecided, since the lowest states are too close to rank with confidence.", "Against the structure on which the magnetic orders were first compared, the lowest one's relaxation strains the crystal by up to 1.8% and shifts atoms by up to 0.14 Å.", "The electrons with a U may settle in several states, and this is the lowest that a search found in this cell."]}, "run_times": {"this_property": ["r²SCAN+U single point with electric field gradients (72 atoms, 54 k-points, spin-polarised): 7.0 min on 16 vCPUs (AMD EPYC).", "r²SCAN+U single point (72 atoms, 54 k-points, spin-polarised): 7.5 min on 16 vCPUs (AMD EPYC).", "Together these used 3.9 vCPU-hours."]}}